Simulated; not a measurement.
{"formula": "Sc3Zr3NiTe2", "space_group": "P-62m", "property": "Bader charges", "method": {"name": "r²SCAN, with Bader's analysis of the density", "program": "our DFT code", "known_error": "In our tests on over 100 crystals, our DFT code's and VASP's mean charges of an element differed by 0.01 e in the median, and by about 0.3 e at most, in perchlorates, where our DFT code's match a calculation with all the electrons."}, "notes": ["A Bader charge is not an oxidation state: in a salt it's usually smaller, and in an alloy it also counts how the atoms share the space.", "Our own script averages the atoms' charges, and gives any maximum of the density on a bond between two like atoms of a non-metal or metalloid to those atoms.", "Electrons between the atoms, as in an electride, count as an atom's unless the density has a maximum there.", "The values leave out spin–orbit coupling."], "values": {"mean_charges_e": {"Sc": 1.31, "Zr": 0.66, "Ni": -2.37, "Te": -1.77}, "mean_basin_volumes_Å3": {"Sc": 13.3, "Zr": 20.8, "Ni": 24.1, "Te": 34.1}}, "structure": {"cell": {"a": 7.761, "c": 3.732}, "sites": [["Sc", "3f", 0.398, 0, 0], ["Zr", "3g", 0.7644, 0, 0.5], ["Ni", "1a", 0, 0, 0], ["Te", "2d", "1/3", "2/3", 0.5]], "relaxed_in": "r²SCAN", "starting_structure": "a calculated one from the Open Quantum Materials Database"}, "ground_state": {"method": "r²SCAN", "program": "our DFT code", "energy_above_hull_meV_per_atom": 10, "magnetic_order": "none"}, "run_times": {"this_property": ["Our DFT code, r²SCAN single point with Bader charges (9 atoms, 637 k-points): 47 s on 4 vCPUs (AMD EPYC)."]}}